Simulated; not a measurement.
{"formula": "Tl4Nd3TmS8", "space_group": "R-3m", "property": "Bader charges", "method": {"name": "r²SCAN+rVV10, with Bader's analysis of the density", "program": "our DFT code", "known_error": "In our tests on ten compounds of lanthanides with 4f in the core, our DFT code's charge on the lanthanide was 0.03 to 0.08 e higher than VASP's, and no other element's differed by more."}, "notes": ["A Bader charge is not an oxidation state: in a salt it's usually smaller, and in an alloy it also counts how the atoms share the space.", "Our own script averages the atoms' charges, and gives any maximum of the density on a bond between two like atoms of a non-metal or metalloid to those atoms.", "The values leave out spin–orbit coupling.", "The remaining notes are on the crystal's structure and ground state.", "Nd and Tm are calculated as trivalent, with their 4f electrons held in the core, so those moments and levels are left out. Their PAW files are pslibrary's, regenerated with an added f projector that was set by agreement with VASP.", "Tm's empty 4f level may really lie below the conduction band, and narrow the gap.", "The gap in r²SCAN+rVV10 is typically 20 to 30% too narrow, by our tests.", "The ground state's values with spin–orbit coupling are our DFT code's without it, plus the changes that VASP finds in r²SCAN, since our DFT code can't add it with our PAW files that hold 4f electrons in the core."], "structure": {"cell": {"a": 8.182, "c": 22.32}, "sites": [["Tl", "3a", 0, 0, 0], ["Tl", "9e", 0.5, 0, 0], ["Nd", "9d", 0.5, 0, 0.5], ["Tm", "3b", 0, 0, 0.5], ["S", "6c", 0, 0, 0.2363], ["S", "18h", 0.1609, 0.8391, 0.5677]], "relaxed_in": "r²SCAN+rVV10", "starting_structure": "a calculated one from the Alexandria database"}, "values": {"mean_charges_e": {"Tl": 0.61, "Nd": 1.94, "Tm": 1.98, "S": -1.28}, "mean_basin_volumes_Å3": {"Tl": 30.1, "Nd": 19.0, "Tm": 14.8, "S": 29.9}}, "ground_state": {"method": "r²SCAN+rVV10", "program": "our DFT code", "energy_above_hull_meV_per_atom": 8, "magnetic_order_without_4f_moments": "none"}, "run_times": {"this_property": ["Our DFT code, r²SCAN+rVV10 single point with Bader charges (16 atoms, 108 k-points): 51 s on 4 vCPUs (Intel Xeon)."]}}